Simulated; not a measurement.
{"formula": "BaAu2P4", "space_group": "Fddd", "property": "point defect", "of": {"defect": "S on P's site"}, "method": {"name": "DD-RSH-CAM supercell at one k-point, with the atoms held where r²SCAN left them after a search in PBEsol, and corrected for its size", "program": "VASP 6.6.1, with our DFT code for the band gap and the permittivities, and pydefect 0.10.1 for the correction", "known_error": "Seventeen donors' levels were 0.19 eV from measured ones on average, but the six deeper than 0.1 eV were 0.4 off and the worst 1.7."}, "notes": ["Charges from +1 to −1 were calculated, in a supercell of 56 atoms whose images lie 11.1 Å apart. There, at one mean-value k-point, away from Γ, VASP relaxed eight defect structures with PBEsol, and then, with r²SCAN, the best at each charge that the defect held. A relaxation stops, often at its first step in the second functional, once it is predicted to gain under 4 meV more in the first or 8 meV in the second, and that gain is counted. One that runs out of steps may have up to 50 meV left. The size correction (after Kumagai and Oba) uses a static permittivity of 14 to 24 by axis.", "Only the nearest neighbours are listed, so longer bonds may be left out.", "A shallow level's depth isn't the hybrid's own, since the model takes its mass and permittivity from the study in r²SCAN."], "caution": "The crystal's structure or ground state is in some doubt; see the notes after the results.", "structure": {"origin_choice": 2, "cell": {"a": 6.456, "b": 9.061, "c": 22.313}, "sites": [["Ba", "8a", 0.125, 0.125, 0.125], ["Au", "16g", 0.125, 0.125, 0.2892], ["P", "32h", 0.0638, 0.0116, 0.546]], "relaxed_in": "r²SCAN", "starting_structure": "a measured one from the Crystallography Open Database"}, "values": {"host_band_gap_eV": 0.65, "stable_charges": [1, 0], "transition_levels": [{"charges": "+1/0", "above_valence_band_eV": 0.64, "below_conduction_band_eV": 0.01, "kind": "shallow donor"}]}, "ground_state": {"method": "r²SCAN", "program": "our DFT code", "energy_above_hull_meV_per_atom": 0, "magnetic_order": "none"}, "notes_on_the_results": {"notes": ["VASP then ran DD-RSH-CAM on three of the defect's structures and on the perfect cell, with the atoms held. Those are the states that were stable in r²SCAN or might become so, and the hybrid hasn't tested any other charge. The valence-band top is the perfect cell's highest level, moved by r²SCAN's step from its k-point to the true top, and the gap of 0.6 eV is DD-RSH-CAM's by our DFT code. These values leave out spin–orbit coupling, which widens the ground state's gap by 0.05 eV. DD-RSH-CAM's share of exact exchange falls from 100% at short range to 9% at long range, which is the inverse of the crystal's electronic permittivity, and is half way between at 0.4 Å. Where a band edge is made of d levels whose shell isn't full, DD-RSH-CAM's gap can be far too wide: by 1 to 3 eV in the monoxides from MnO to NiO (Liu et al., 2020, J. Phys.: Condens. Matter 32, 015502). In our tests it is 0.7 eV too wide in TiO₂, whose shell is empty, and in LiCoO₂, whose cobalt has no moment, it is 6.5 eV where HSE06 gives 4.2.", "As the Fermi level rises through the gap, the defect's charge goes from +1 to 0. (+1/0) is shallow: no deeper state of its electron was found, and a hydrogen-like model with a calculated band mass of 0.33 free-electron masses binds it by roughly 0.012 eV. No negative state was found to be stable in the gap (though the crossing (+1/−1) lies only 0.13 eV inside the conduction band).", "Counting from the valence-band top, the study from r²SCAN's energies, in HSE06's gap of 0.7 eV, has (+1/0) shallow, about 0.012 eV from the conduction-band bottom by a hydrogen-like model.", "At a charge of +1, it has 2 P at 2.15 to 2.22 Å and 1 Au at 2.37 Å, where P had 2 P at 2.21 Å and 1 Au at 2.36 Å.", "In DD-RSH-CAM some of the charge is in a band at a charge of 0, so that state is left out.", "These further numbers aren't settled. A state at a charge of 0 isn't counted, since some of the charge is in a band. If it is counted, then by DD-RSH-CAM's own states, at +1, 0 and −1, (+1/0) lies 0.06 eV inside the conduction band. The energy of so spread an electron depends on the cell. At its one k-point, the perfect crystal's lowest empty level lies 0.42 eV above the conduction-band bottom, and the electron gains up to 0.15 eV by exchange with itself.", "The remaining notes are on the crystal's structure and ground state.", "In r²SCAN, a gap as narrow as this crystal's is often half the real one, or less."]}, "run_times": {"this_property": ["Our DFT code, r²SCAN DFPT permittivity and Born charges with their ground state (14 atoms, 96 k-points, 280-point k-mesh for the density and further k-points of its own for the field's response): 66 s on 16 vCPUs (AMD EPYC).", "Our DFT code, RPA@r²SCAN dielectric matrix at one q-point with its ground state (14 atoms, 3 k-points, 1,361 empty bands, 150 eV screening cutoff): 34 s on 16 vCPUs (AMD EPYC).", "Our DFT code, DD-RSH-CAM single point (14 atoms, 63 k-points): 2.7 min on 16 vCPUs (AMD EPYC).", "Our DFT code, DD-RSH-CAM's screened stand-in single point with band energies (14 atoms, 63 k-points, bands at 5 k-points): 3.9 min on 16 vCPUs (AMD EPYC).", "Our DFT code, r²SCAN single point (14 atoms, 32 k-points): 8 s on 4 vCPUs (AMD EPYC).", "Our DFT code, HSE06 single point with band energies (14 atoms, 63 k-points, bands at 5 k-points): 3.9 min on 16 vCPUs (AMD EPYC).", "Our DFT code, r²SCAN single point with band energies (14 atoms, 72 k-points, bands at 4 k-points): 14 s on 4 vCPUs (AMD EPYC).", "Our DFT code, r²SCAN DFPT Γ-point phonons, permittivity and Born charges with their ground state (14 atoms, 96 k-points, 280-point k-mesh for the density and further k-points of its own for the field's response): 2.0 min on 16 vCPUs (AMD EPYC).", "Our DFT code, r²SCAN DFPT Γ-point phonons with their ground state (14 atoms, 297 k-points): 1.8 min on 16 vCPUs (AMD EPYC).", "pydefect, finite-size charge corrections, 12 runs: 2 to 3 s each on 4 vCPUs, summing to 30 s.", "Its runs, timed or not, include those on the perfect crystal, and the semilocal search for the defect's structures."]}}